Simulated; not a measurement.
{"step": "CoCp(CO)2* → CoCp(CO)* + CO*", "covered_by": "N(CH3)2*, 4 in the cell, or 2.6 a nm²", "abbreviations": {"Cp": "cyclopentadienyl, C5H5"}, "face": "CoSi(100)", "about": "Part of a network of reactions for the thermal atomic layer deposition of CoSi on itself. The slab was cut from the crystal at rev-vdW-DF2's lattice (a = 4.419 Å), and is 7.5 Å thick, with its lowest 50% of atoms held and Co and Si outermost. In rev-vdW-DF2 it had the lowest surface energy, by only 1 to 3%, of 29 endings of 6 low-index faces that aren't polar, each in its smallest cell, at chemical potentials midway between those of the film's equilibria with its two neighbouring solids. In rev-vdW-DF2's tests of this slab with Cl, CO and an adatom, a finer k-mesh than the energies' moved an energy of adsorption by up to 0.008 eV (0.5%), a wider cell (where the site was the same) by 0.005 eV (0.3%), and more held layers by 0.01 eV (0.7%), where the percentages are of those energies' mean size. The clean slab has no moment in rev-vdW-DF2, but r²SCAN+rVV10 has a magnetic state that is 20 meV an atom lower, which isn't used.", "method": "Plane-wave PAW DFT in our DFT code. rev-vdW-DF2 made the structures and vibrations, from starts that learned potentials proposed, and r²SCAN+rVV10, optB88-vdW and RPBE are single points on those structures. optB88-vdW is close kin to rev-vdW-DF2, so their agreement shows little. RPBE has no dispersion, so it binds large fragments too weakly, to the slab and to each other. A star marks what is adsorbed. Energies are electronic, with no zero-point energy unless they say so. PET-MAD ran with D3 dispersion. The slab is Co64Si64, with its lowest 64 atoms held, in a cell of 1.56 nm² by 25 Å, with a dipole correction. Its k-mesh is 2×2 shifted for structures and 2×2 shifted for energies, which are extrapolated from a Gaussian smearing of 0.2 eV. Each energy had a search for lower electronic states. rev-vdW-DF2's also tested for a magnet, and the other methods have spin only where it found one. In a bond or a structure the slab's atoms are marked (s) and the layer's (l), and z is from the slab's highest atom under the layer alone. Atoms count as bonded within 1.22 times the sum of their covalent radii plus 0.1 Å, and hollows of different stacking aren't told apart. Wavenumbers are with the slab held still, so by the reduced mass the stretch of a bond to one of its atoms is too low, by up to about half where that atom is much the lighter. The layer is held still too, so the stretch of a heavy atom's bond to one of its light atoms can be several times too low. The layer's copies are spectators, and whatever the equation names is added to them. Every structure has that same count, which stay whole on the slab but are arranged anew, and its energy is taken against the layer alone, as its own search arranged it, which needn't be the lowest way. What is added can squeeze the spectators into the rest of a small cell, which can cost more than on a wide face at this coverage. Only a metal atom that is added, bare or in a complex, may bond to spectators, and not if one of its ligands is their like. Any other bond to one counts as another species, and so as another step. Whether such a layer would form, or last at a process's temperature, isn't tested here. Each reactant and product is at its lowest found, in a cell of its own with the whole layer. But CoCp(CO)2* was sought by landing the free molecule, so a lower form may lie behind a barrier. A path may pass through such a form, and the values still count from the given one.", "the_layer_alone_in_rev-vdW-DF2": {"copies_by_their_bonds": {"N to 1 Co and 1 Si": 4}}, "search": "The learned potential PET-MAD began 18 scans and 40 guesses with the bonds half made, tried tops in 64 further arrangements of the spectators, and refined the lowest. DFT tried 2 of its lowest paths, and a lower one may exist. Moves between sites, of the spectators too, are taken to be faster than the step.", "known_errors": ["Against 15 barriers of small molecules on Ru, Rh, Ir and NiAl, derived from measurements (three are those of functionals that match molecular beams, one of them RPBE), the mean absolute error was 0.41 eV (46% of the mean size) in rev-vdW-DF2, 0.50 (55%) in r²SCAN+rVV10, 0.35 (39%) in optB88-vdW and 0.16 (18%) in RPBE. On average rev-vdW-DF2 put the 7 from the gas 0.56 eV (77%) too low, the 5 splittings on the surface 0.29 eV (31%) too low and the 3 recombinations 0.28 eV (22%) too high. In rev-vdW-DF2, 29 differences between them of over 0.2 eV (0.87 on average) were 58% off, and 86% had the right sign. So rev-vdW-DF2 missed our pass mark (0.2 eV and 25%, with differences under 50% off and 85% right in sign). RPBE met it. Trends between faces are barely tested. No measured case had a halogen, a precursor or a large ligand, or was on Mo or a silicide.", "In all 26 whole reactions that were checked against tabulated enthalpies (of metal halides, carbonyls and RuO₄), all four methods put the way from the gaseous precursor to the film too far uphill, by a mean 1.6 to 1.9 eV a molecule (47% to 57% of the mean size). Their spread doesn't show this error, and how it's shared among the steps is unknown.", "That check is of clean faces. Among spectators only two values were checked, water's binding among O on Ru and CO's barrier to burning among O on Rh (with 0.44 of a layer, against the measured 0.5), and the mean absolute error was 0.18 eV (20% of the mean size) in rev-vdW-DF2, 0.33 (37%) in r²SCAN+rVV10, 0.18 (21%) in optB88-vdW and 0.27 (30%) in RPBE. These are too few for a pass.", "A lower arrangement may exist. A fragment that is no step's reactant has seldom had such a start.", "Of 161 random states and tops on covered faces, a search twice as long from another seed found one lower by over 0.1 eV for 29 (18%), by 1.12 eV at most, and only a higher one for 25. It found one for 1 of the 2 that had none.", "In 14 random cases with no spin in the narrower cells, VASP's r²SCAN+rVV10 gave the saddles' heights over their two ends within 0.008 eV of this program's on average (1.0% of their mean size), and 0.04 eV at worst."], "outcome": "On the lowest proposed path DFT found no saddle, and its start relaxed straight to the products. The top is no stationary point: DFT relaxed it with its reacting coordinates held where PET-MAD's path was highest, and with springs on any other bond within the adsorbate that was about to part. Its distances from the slab were held too, as a first relaxation slid away from that point or was otherwise unsound.", "top_above_the_reactants_eV": {"covered": {"rev-vdW-DF2": 0.21, "r²SCAN+rVV10": 0.37, "optB88-vdW": 0.29, "RPBE": 0.67, "range": "0.46 eV, 119% of their mean size (0.16 eV without RPBE)"}, "clean": {"rev-vdW-DF2": 0.24, "r²SCAN+rVV10": 0.32, "optB88-vdW": 0.36, "RPBE": 0.53}}, "top_above_the_free_molecule_eV": {"covered": {"rev-vdW-DF2": -1.59, "r²SCAN+rVV10": -1.76, "optB88-vdW": -1.62, "RPBE": 0.79, "range": "2.55 eV, 177% of their mean size (0.17 eV without RPBE)", "signs": "differ, but only by RPBE's"}, "clean": {"rev-vdW-DF2": -1.98, "r²SCAN+rVV10": -2.18, "optB88-vdW": -1.91, "RPBE": -0.26}}, "entrance": "PET-MAD pressed the molecule through the layer onto the slab and lifted it off in several ways, and DFT relaxed only the highest point of the lowest one or two, with the height of its centre held and springs that keep its bonds from stretching far, which can raise it. A point whose layer then moved by over 0.8 Å is passed over, so the easiest way in may be lower. It lay 5.6 Å from the slab, and at -0.15 eV against the free molecule in rev-vdW-DF2. So no clear barrier over the gas was seen, but the potential may hide one further in. The layer moved by up to 0.3 Å in that relaxation, so a point further in may lie higher.", "rates": {"about": "By transition-state theory, at kT/h over the highest in free energy of the top and the two sides, with no tunnelling, diffusion or count of equivalent paths. Where two fragments meet, a constant is per site, and is to be multiplied by both coverages. The adsorbate's atoms vibrate harmonically on a rigid slab, with imaginary modes and those under 50 cm⁻¹ raised to that, which understates the entropy of what is loosely bound. They leave out the layer's own vibrations and the entropy of its arrangements. The products apart have no energy here, so no rise to them is counted.", "°C": [200, 300, 400], "forward": {"rev-vdW-DF2_zero_point_change_to_the_top_eV": -0.08, "rev-vdW-DF2_prefactor_over_the_top_at_300_°C_per_s": "1.2e+13", "log10_rate_constant_per_s": {"rev-vdW-DF2": [11.5, 11.9, 12.1], "r²SCAN+rVV10": [9.8, 10.5, 10.9], "optB88-vdW": [10.8, 11.2, 11.6], "RPBE": [6.7, 7.9, 8.7], "range": [4.8, 4.0, 3.4], "range_without_RPBE": [1.7, 1.4, 1.2]}}, "from_the_gas": {"about": "Of an ideal gas that is trapped at every collision, and then either leaves or takes this step, on 15 sites a nm². It assumes a free way to where the path begins, which may be a ready hole in the layer, so the real chance may be orders of magnitude lower.", "collisions_per_site_and_s_at_10_Pa": [6000.0, 5500.0, 5000.0], "log10_chance_per_collision_if_the_way_in_is_free": {"rev-vdW-DF2": [0.0, 0.0, 0.0], "r²SCAN+rVV10": [0.0, 0.0, 0.0], "optB88-vdW": [0.0, 0.0, 0.0], "RPBE": [-13.7, -12.2, -11.1], "range": [13.7, 12.2, 11.1], "range_without_RPBE": [0.0, 0.0, 0.0]}}}, "in_rev-vdW-DF2": {"apart": {"CoCp(CO)2*": "Co to 1 Co and 1 Si; C to 1 Co"}, "along_the_path": {"top": {"eV_against_the_top_on_the_structures_mesh": 0.0, "parting_Co1–C12_Å": 2.1, "bonded": "Co to 2 Co and 1 Si; C to 1 Co (×3)"}, "after": {"eV_against_the_top_on_the_structures_mesh": -0.57, "parting_Co1–C12_Å": 3.0, "bonded": "Co to 3 Co and 2 Si; C to 1 Co (×3)"}}, "at_the_top": {"bonds_to_the_slab_Å": {"Co1–Co(s)": [2.52, 2.55], "Co1–Si(s)": [2.52], "C6–Co(s)": [2.13], "C8–Co(s)": [2.27], "C12–Co(s)": [1.78]}, "own_bonds_Å": {"Co1–C2": 2.09, "Co1–C4": 2.15, "C2–C4": 1.44, "C4–C6": 1.46, "C6–C8": 1.43, "C2–C10": 1.41, "C8–C10": 1.44, "Co1–C12": 2.1, "C12–O13": 1.19, "Co1–C14": 1.74, "C14–O15": 1.17}, "bader_charge_e": -0.57, "bader_charges_e": {"Co1": 0.45, "C2": -0.1, "C4": -0.12, "C6": -0.13, "C8": -0.12, "C10": -0.06, "C12": 0.71, "O13": -1.14, "C14": 0.85, "O15": -1.15}, "work_function_eV": {"the_layer_alone": 3.68, "with_it": 3.85}, "wavenumbers_cm-1": "58i 49 57 86 95 107 119 134 152 161 192 269 324 363 398 434 464 487 507 566 571 698 744 756 784 804 827 853 968 985 1030 1047 1075 1235 1290 1307 1371 1396 1789 1904 3098 3101 3117 3124 3164", "to_the_nearest_spectators_Å": ["O13–H(l) 2.33", "H11–C(l) 2.53", "H7–C(l) 2.76"], "structure_Å": "Co1 0.00 0.00 1.41; C2 0.42 -0.91 3.24; H3 0.06 -0.21 3.99; C4 1.65 -0.84 2.50; H5 2.43 -0.09 2.65; C6 1.93 -2.17 1.96; H7 2.94 -2.55 1.84; C8 0.79 -2.99 2.26; H9 0.78 -4.08 2.28; C10 -0.15 -2.18 3.00; H11 -1.11 -2.50 3.38; C12 -2.06 0.18 1.73; O13 -2.54 -0.04 2.79; C14 0.23 1.58 2.10; O15 0.34 2.57 2.71; Co(s) 0.45 -0.09 -1.07; Si(s) -1.09 -1.62 -0.18; Co(s) -2.05 0.47 -0.03; Co(s) 1.05 -2.54 0.06; H(l) -3.52 2.05 3.14; C(l) -2.64 -4.21 2.32; C(l) 5.57 -3.23 2.33"}}, "notes": ["The two faces' tops are bound in unlike ways, so their difference includes a change of path.", "In RPBE the reactant lies above the free molecule at this structure, so barriers and rates from that state mean little there."], "doubts": ["Some of these results are doubtful; see the notes after them."], "notes_on_the_results": {"doubts": ["CoCp(CO)2* has a moment, but r²SCAN+rVV10 would make the whole slab a magnet. So that method ran without spin, and its energy includes rev-vdW-DF2's change with spin, of -0.00 eV.", "In rev-vdW-DF2 1 of 5 starts of CoCp(CO)2* didn't stay as they were. The lowest of those became CoCp(CO)* + CO*, 0.36 eV below the given state, which may be short-lived.", "Another path has a saddle in rev-vdW-DF2, at +0.35 eV from this top."]}, "run_times": ["a search for a fragment's layers with the learned potential PET-MAD (218 atoms): 4,322 s on 16 vCPUs (AMD EPYC).", "anneals by molecular dynamics, and relaxations with a learned potential, and not DFT (164 atoms): 59 s on one shared H100.", "relaxations with a learned potential, and not DFT (164 atoms): 1 s on one shared H100.", "rev-vdW-DF2 relaxation of a slab in our DFT code, 4 runs (164 atoms): 173 to 251 s each on 16 vCPUs (Intel Xeon).", "rev-vdW-DF2 single point on a slab in our DFT code, with a search for lower electronic states, 3 runs (164 to 179 atoms): 67 to 1,936 s each on 16 vCPUs (AMD EPYC, Intel Xeon).", "a search for a fragment's poses with the learned potential PET-MAD (143 atoms): 3,022 s on 16 vCPUs (AMD EPYC).", "a search for a step's saddles with the learned potential PET-MAD, 2 runs (143 to 179 atoms): 3,346 to 4,943 s each on 16 vCPUs (AMD EPYC, Intel Xeon).", "a search for a fragment's poses among spectators with the learned potential PET-MAD (179 atoms): 2,557 s on 16 vCPUs (AMD EPYC).", "rev-vdW-DF2 search for a saddle and its ends in our DFT code, with the learned potential PET-MAD choosing the steps, 2 runs (179 atoms): 4,818 to 5,099 s each on 16 vCPUs (Intel Xeon).", "r²SCAN+rVV10 single point on a slab in our DFT code, with a search for lower electronic states, 2 runs (164 to 179 atoms): 248 to 449 s each on 16 vCPUs (AMD EPYC, Intel Xeon).", "optB88-vdW single point on a slab in our DFT code, with a search for lower electronic states, 2 runs (164 to 179 atoms): 76 to 109 s each on 16 vCPUs (Intel Xeon).", "RPBE single point on a slab in our DFT code, with a search for lower electronic states, 2 runs (164 to 179 atoms): 49 to 64 s each on 16 vCPUs (AMD EPYC, Intel Xeon).", "rev-vdW-DF2 relaxation of a held top in our DFT code, with the learned potential PET-MAD choosing the steps (179 atoms): 218 s on 16 vCPUs (Intel Xeon).", "rev-vdW-DF2 force constants of an adsorbate by finite differences in our DFT code, 3 runs (179 atoms): 946 to 1,855 s each on 16 vCPUs (AMD EPYC, Intel Xeon)."]}